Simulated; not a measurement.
{"formula": "Nb5S2", "space_group": "I4/mmm", "property": "Bader charges", "method": {"name": "r²SCAN+rVV10, with Bader's analysis of the density", "program": "our DFT code", "known_error": "In our tests on over 100 crystals, our DFT code's and VASP's mean charges of an element differed by 0.01 e in the median, and by about 0.3 e at most, in perchlorates, where our DFT code's match a calculation with all the electrons."}, "notes": ["Sites are numbered by element in the order of the structure's list, and are given only where an element's atoms differ by 0.05 e or more.", "A Bader charge is not an oxidation state: in a salt it's usually smaller, and in an alloy it also counts how the atoms share the space.", "Our own script averages the atoms' charges, and gives any maximum of the density on a bond between two like atoms of a non-metal or metalloid to those atoms.", "Electrons between the atoms, as in an electride, count as an atom's unless the density has a maximum there."], "caution": "The crystal's structure or ground state is in some doubt; see the notes after the results.", "structure": {"cell": {"a": 3.316, "c": 21.82}, "sites": [["Nb", "2a", 0, 0, 0], ["Nb", "4e", 0, 0, 0.1549], ["Nb", "4e", 0, 0, 0.4259], ["S", "4e", 0, 0, 0.3027]], "relaxed_in": "r²SCAN+rVV10", "starting_structure": "a calculated one, made by putting other elements into a structure from the Materials Project or the Crystallography Open Database and relaxing it with the learned potential PET-OMat"}, "values": {"mean_charges_e": {"Nb": 0.45, "S": -1.13}, "charges_of_unlike_sites_e": {"Nb1": 0.15, "Nb2": 0.82, "Nb3": 0.23}, "mean_basin_volumes_Å3": {"Nb": 16.5, "S": 18.8}}, "ground_state": {"method": "r²SCAN+rVV10", "program": "our DFT code", "energy_above_hull_meV_per_atom": 48, "magnetic_order": "none"}, "notes_on_the_results": {"notes": ["The remaining notes are on the crystal's structure and ground state.", "The crystal's strongest bonds, judged by their lengths, formed layers before its relaxation, and now form a three-dimensional network."]}, "run_times": {"this_property": ["Our DFT code, r²SCAN+rVV10 single point with Bader charges (7 atoms, 675 k-points): 22 s on 4 vCPUs (AMD EPYC)."]}}